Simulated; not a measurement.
{"formula": "VFeIrGa", "space_group": "F-43m", "property": "magnetic ground state among collinear orders", "method": {"name": "r²SCAN", "program": "dft", "known_error": "On metals of V to Ni other than oxides and halides in our tests, it told rightly whether a magnet has a net moment or is an antiferromagnet in 82 of 96, made strong magnets' net moments 14% too large on average, and gave moments to 13 of 22 that have no magnetic order. Its competing phases and elements may have used any of our builds. Put on one zero, their energies agreed within 0.13 meV per atom in nine of ten, but about one magnetic run in fifty ended in another state."}, "notes": ["The moments are spins alone, and a site's is that within a sphere whose radius is about 0.4 of its atom's shortest bond.", "The values with spin–orbit coupling rest on a further run, with no atom moved and the spins started along c. All the others leave it out.", "r²SCAN puts the magnetic metals Cr, Fe and Co too low in energy beside many of their compounds, so one that has been made can seem unstable, most of all where that element is among its competing phases.", "Plain r²SCAN's moments in the antiferromagnetic metals that we tested were about right where the measured ones are large, but 1 to 2 μB too high where those are about 2 μB or less. Plain r²SCAN also gives moments, small or large, to many metals that have no magnetic order."], "caution": "Some of these results are doubtful; see the notes after them.", "values": {"magnetic_order": "antiferromagnetic", "kind_of_order_is_decided_in_this_method": true, "net_moment_μB_per_formula_unit": 0.0, "site_moments_μB": {"Fe": [2.42, -2.42], "Ir": [0.09, -0.09]}, "with_spin_orbit": {"sizes_of_spin_moments_μB": {"Fe": 2.43}}, "without_it_on_the_same_k_points": {"sizes_of_spin_moments_μB": {"Fe": 2.42}}, "list_of_orders": [{"order": "the ground state's order (spins opposed in 2/3 of the Fe–Fe pairs at 4.21 Å and none at 5.95 Å)", "energy_meV_per_magnetic_atom": -191}, {"order": "spins opposed in 2/3 of the Fe–Fe pairs at 4.21 Å and 1/3 at 5.95 Å", "energy_meV_per_magnetic_atom": -157}, {"order": "spins opposed in half of the Fe–Fe pairs at 4.21 Å and all at 5.95 Å", "energy_meV_per_magnetic_atom": -23}, {"order": "parallel spins on Fe with V opposed", "energy_meV_per_magnetic_atom": 0}]}, "structure": {"cell": {"a": 5.95}, "sites": [["V", "4a", 0, 0, 0], ["Fe", "4c", 0.25, 0.25, 0.25], ["Ir", "4d", 0.75, 0.75, 0.75], ["Ga", "4b", 0.5, 0.5, 0.5]], "relaxed_in": "r²SCAN", "starting_structure": "a calculated one from the Open Quantum Materials Database"}, "ground_state": {"method": "r²SCAN", "program": "dft", "energy_above_hull_meV_per_atom": 14}, "notes_on_the_results": {"notes": ["By their coarse meshes of k-points, the list's energies can be several meV off.", "Spins are opposed in 2/3 of the Fe–Fe pairs at 4.21 Å and in none at 5.95 Å. The spins form alternating (100) layers, 3.0 Å apart.", "This is the lowest state found from nine collinear starts. The list's distances and energies, per Fe, are from rougher runs with fewer k-points, on the structure relaxed from parallel spins. With the two compared states relaxed and with the full k-points, this state lies 198 meV per Fe below the state whose large Fe spins are parallel. The list leaves out the state without moments, which lies at +506.", "In its magnetic order, a distortion strains the crystal by up to 2.2%, which is averaged out in the structure that is given."]}}